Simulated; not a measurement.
{"formula": "CuNbO3Cl", "space_group": "P-1", "property": "electric field gradients and quadrupole couplings", "method": {"name": "r²SCAN+U (U = 3 eV on Cu)", "program": "dft", "known_error": "In our tests on 74 crystals, none a known magnet or with a U, 83 quadrupole couplings lay typically 10% from the measured ones, but small ones can be far off, and in four salts with nearly degenerate d orbitals Fe's Mössbauer splittings were mostly 1.6 to 3 times too large."}, "notes": ["The gradients are for atoms at rest. Vzz is the tensor's principal value of largest size. A coupling is the size of eQVzz/h, for the isotope's tabulated quadrupole moment Q (Stone, IAEA, INDC(NDS)-0833, 2021). A site's number counts its element's sites in the structure's order.", "The gradients are those of the magnetic state, whose order, uneven filling of the orbitals or slight distortion can give a site a gradient or an asymmetry that the structure's symmetry forbids. Where it makes a site's atoms differ, the largest is given. An NQR line leaves out the hyperfine field of that order, which would split it.", "The remaining notes are on the crystal's structure and ground state.", "In our tests on ten oxides and oxychlorides of divalent Cu, the gap in r²SCAN with a U missed measured ones by 0.4 eV on average, and was from 1.0 too narrow to 0.4 too wide.", "r²SCAN+U can choose the wrong magnetic order, or give one to a crystal that really has none."], "caution": "The crystal's structure or ground state is in some doubt; see the notes after the results.", "structure": {"cell": {"a": 3.849, "b": 6.68, "c": 7.598, "alpha": 65.16, "beta": 79.75, "gamma": 89.49}, "sites": [["Cu", "2i", 0.1474, 0.2198, 0.3431], ["Nb", "2i", 0.1952, 0.8099, 0.178], ["O", "2i", 0.1243, 0.9107, 0.3748], ["O", "2i", 0.1557, 0.5186, 0.314], ["O", "2i", 0.2784, 0.13, 0.9076], ["Cl", "2i", 0.3059, 0.7004, 0.8571]], "relaxed_in": "r²SCAN+U (U = 3 eV on Cu)", "starting_structure": "a calculated one from the Open Quantum Materials Database"}, "values": {"sites": {"Cu": {"Vzz_1e21_V_per_m2": 17.8, "asymmetry": 0.72, "Vzz_axis": "towards a neighbouring O", "isotope": "63Cu", "quadrupole_coupling_size_MHz": 94.8, "highest_NQR_line_MHz": 51.3}, "Nb": {"Vzz_1e21_V_per_m2": 8.62, "asymmetry": 0.43, "isotope": "93Nb", "quadrupole_coupling_size_MHz": 66.7, "highest_NQR_line_MHz": 11.0}, "O1": {"Vzz_1e21_V_per_m2": -3.13, "asymmetry": 0.44, "isotope": "17O", "quadrupole_coupling_size_MHz": 1.94, "highest_NQR_line_MHz": 0.562}, "O2": {"Vzz_1e21_V_per_m2": 2.22, "asymmetry": 0.8, "isotope": "17O", "quadrupole_coupling_size_MHz": 1.37, "highest_NQR_line_MHz": 0.375}, "O3": {"Vzz_1e21_V_per_m2": 3.67, "asymmetry": 0.7, "isotope": "17O", "quadrupole_coupling_size_MHz": 2.27, "highest_NQR_line_MHz": 0.632}, "Cl": {"Vzz_1e21_V_per_m2": -11.5, "asymmetry": 0.57, "isotope": "35Cl", "quadrupole_coupling_size_MHz": 22.7, "highest_NQR_line_MHz": 12.0}}}, "ground_state": {"method": "r²SCAN+U", "program": "dft", "energy_above_hull_meV_per_atom": 58, "magnetic_order": "antiferromagnetic"}, "notes_on_the_results": {"notes": ["By Löwdin's projections, Cu's d orbitals hold 9.27 electrons, and dxy + dx²−y² − (dxz + dyz)/2 − dz² is +0.60, with z along the axis of Vzz. These counts move charge from anions to cations, so they compare only between sites with like neighbours, and to about 0.03 electron. A positive imbalance makes Vzz more positive, but uneven p orbitals, which aren't counted, often outweigh it.", "The remaining notes are on the crystal's structure and ground state.", "The electrons with a U may settle in several states, and this is the lowest that a search found in this cell."]}, "run_times": {"this_property": ["r²SCAN+U single point with electric field gradients (12 atoms, 240 k-points, spin-polarised): 76 s on 16 vCPUs (Intel Xeon).", "r²SCAN+U single point (12 atoms, 240 k-points, spin-polarised): 90 s on 16 vCPUs (Intel Xeon).", "Together these used 44 vCPU-minutes."]}}